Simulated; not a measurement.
{"formula": "Fe2NiGaN", "space_group": "P4/mmm", "property": "optical response and colour of a metal", "method": {"name": "r²SCAN", "program": "dft", "known_error": "In our tests on 21 metals, its reflectance near 633 nm missed the measured one by 4 percentage points in the median, but by 19 to 28 in copper, TiN and AuAl₂, and in an earlier test by 38 in VN."}, "notes": ["The spectrum is that of independent particles, without local fields or spin–orbit coupling. The free electrons' damping isn't calculated, but taken as 0.1 eV. The transitions between bands are smeared by 0.1 eV, and their lifetimes, which would smooth peaks and dips, are left out.", "A reflectance is a flat surface's at normal incidence, and the colour is that of its mirror reflection in daylight. They and ε are means over polarisations. The film is free-standing and has that mean ε, and the sunlight is AM1.5G. The sphere is far smaller than the wavelength, and a value for a range is a mean over photon energy. The dip is the lowest clear local minimum from 390 to 750 nm, and its place is only rough.", "These are the figures of the magnetic order that is given, and can change much with that order. The plasma energy and colour can be far off if the moments are false.", "The lowest plasmon is taken as the first energy at which ε₁ rises through zero with an ε₂ under 2, or under 5 if that zero is sharp. The strongest peak of energy loss can lie far higher. Over 8 eV ε₁ often grazes zero, so the plasmon can be many eV wide, and another zero could have counted. Its energy hasn't been tested against measurement.", "The remaining notes are on the crystal's structure and ground state.", "r²SCAN can give a metal moments that are too large, or that the real one lacks, and can choose the wrong order."], "values": {"unscreened_plasma_energy_of_free_electrons_eV": 2.48, "least_unscreened_plasma_energy_over_polarisations_eV": 2.21, "polarisation_of_plasmon_and_onset": "across c", "lowest_plasmon_eV": 16.0, "interband_onset_eV": null, "reflectance_percent": {"450 nm": 45, "550 nm": 49, "633 nm": 51, "650 nm": 51}, "permittivity_at_633_nm": {"ε1": 8.2, "ε2": 23}, "dip_in_reflectance": {"wavelength_nm": 420, "reflectance_percent": 43}, "interband_ε2": {"0.5 eV": 23, "0.75 eV": 21, "1 eV": 24, "1.25 eV": 22, "1.5 eV": 22, "2 eV": 22, "3 eV": 15, "5 eV": 11}, "colour_CIELAB": {"L*": 76, "a*": 0, "b*": 4, "C*": 4}, "sunlight_absorbed_by_an_opaque_piece_percent": 50, "daylight_through_a_10_nm_film_percent": 23, "width_of_hyperbolic_range_eV": 0.0, "absorption_of_a_small_sphere_in_water_um2_per_um3": {"400 to 700 nm": 12, "700 to 1350 nm": 4.0}, "mean_interband_ε2_from_800_to_2500_nm": 22}, "structure": {"cell": {"a": 3.805, "c": 3.76}, "sites": [["Fe", "2e", 0, 0.5, 0.5], ["Ni", "1a", 0, 0, 0], ["Ga", "1c", 0.5, 0.5, 0], ["N", "1b", 0, 0, 0.5]], "relaxed_in": "r²SCAN", "starting_structure": "a calculated one from the Alexandria database"}, "ground_state": {"method": "r²SCAN", "program": "dft", "energy_above_hull_meV_per_atom": 152, "magnetic_order": "antiferromagnetic"}, "notes_on_the_results": {"notes": ["The free electrons' plasma energy is 2.48 eV (2.6 across c and 2.2 along c). The plasmon is given for light polarised across c, where the crystal conducts best. That polarisation's ε₁ first rises through zero at 0.34 eV, but with an ε₂ of 36 that is too damped to count as a plasmon. The lowest zero that is sharp, or has little loss, is the plasmon at 16.00 eV.", "Up to 8 eV, the mean ε₂ of the transitions between bands has local peaks of 24 at 1.1 eV and 18 at 3.2 eV. For light polarised across c, the ε₂ of the transitions between bands is already over 1 at 0.3 eV, the lowest energy that is looked at, so no onset is given. A clear window, in which it stays under 1 just above the plasmon, is looked for only where the plasmon lies under 5 eV.", "At 633 nm, depending on the polarisation, it reflects 50% across c and 54% along c, a contrast of 4 points.", "The absorption of a small sphere of it in water has no strong, clear peak between 0.5 and 5 eV, but rises to 45 μm² per μm³ by 5 eV. The sphere's plasmon needs ε₁ near −3.5 and a small ε₂.", "From 4.01 eV to 4.48 eV, ε₁ is negative for one polarisation and positive for another, and that is the widest of several such stretches. But to count as hyperbolic it has to be larger in size than ε₂ in both, and no such range is 0.05 eV wide. Within that stretch it comes nearest at 4.36 eV, where ε is 1.7 + 11i across c and −0.74 + 11i along c."]}, "run_times": {"this_property": ["r²SCAN single point with independent-particle optics (5 atoms, 1,458 k-points, 69 bands, k·p interpolation between the k-points, spin-polarised): 95 s on 4 vCPUs (AMD EPYC)."]}}